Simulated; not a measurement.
{"formula": "Cs4Re6(CN)4S9", "space_group": "P-1", "property": "electric field gradients and quadrupole couplings", "method": {"name": "r²SCAN+rVV10", "program": "dft", "known_error": "In our tests on 74 crystals, 83 quadrupole couplings of various elements lay typically 10% from the measured ones, and within 25% four times in five, though small ones can be far off."}, "notes": ["The gradients are for atoms at rest. Vzz is the tensor's principal value of largest size. A coupling is the size of eQVzz/h, for the isotope's tabulated quadrupole moment Q (Stone, IAEA, INDC(NDS)-0833, 2021). A site's number counts its element's sites in the structure's order. The gradients are calculated with harder PAW data than usual, which can change the gradients at elements other than Re by about a tenth.", "Spin–orbit coupling is left out, which can move the gradients at and beside Re. In our tests it moved some heavy elements' by next to nothing, and Bi's in Bi₂Se₃ by over half.", "The remaining notes are on the crystal's structure and ground state.", "The gap in r²SCAN+rVV10 is typically 20 to 30% too narrow, by our tests."], "caution": "Some of these results are doubtful; see the notes after them.", "structure": {"cell": {"a": 9.886, "b": 9.976, "c": 15.073, "alpha": 102.6, "beta": 107.82, "gamma": 101.45}, "sites": [["Cs", "2i", 0.0956, 0.2924, 0.098], ["Cs", "2i", 0.0998, 0.8199, 0.5906], ["Cs", "2i", 0.2622, 0.3963, 0.8046], ["Cs", "2i", 0.2755, 0.8343, 0.2591], ["Re", "2i", 0.3291, 0.5139, 0.4153], ["Re", "2i", 0.3304, 0.0493, 0.9471], ["Re", "2i", 0.3899, 0.3627, 0.5341], ["Re", "2i", 0.3877, 0.8297, 0], ["Re", "2i", 0.4911, 0.642, 0.5987], ["Re", "2i", 0.4911, 0.915, 0.8751], ["C", "2i", 0.1377, 0.5333, 0.3185], ["C", "2i", 0.1391, 0.1062, 0.8841], ["C", "2i", 0.2581, 0.2125, 0.5733], ["C", "2i", 0.2622, 0.64, 0.0071], ["N", "2i", 0.0364, 0.1429, 0.848], ["N", "2i", 0.0357, 0.5476, 0.2613], ["N", "2i", 0.1766, 0.1368, 0.5953], ["N", "2i", 0.1935, 0.5367, 0.0148], ["S", "2i", 0.2292, 0.5134, 0.5429], ["S", "2i", 0.2292, 0.8076, 0.8371], ["S", "2i", 0.246, 0.2549, 0.3614], ["S", "2i", 0.2441, 0.968, 0.0639], ["S", "2i", 0.4386, 0.128, 0.8381], ["S", "2i", 0.4359, 0.7709, 0.4802], ["S", "2i", 0.4539, 0.2823, 0.0664], ["S", "2i", 0.4509, 0.5094, 0.2982], ["S", "2i", 0.4712, 0.8436, 0.7082]], "relaxed_in": "r²SCAN+rVV10", "starting_structure": "a calculated one from the Materials Project"}, "values": {"sites": {"Cs1": {"Vzz_1e21_V_per_m2": 3.67, "asymmetry": 0.93, "isotope": "133Cs", "quadrupole_coupling_size_MHz": 0.305, "highest_NQR_line_MHz": 0.059}, "Cs2": {"Vzz_1e21_V_per_m2": 8.35, "asymmetry": 0.51, "isotope": "133Cs", "quadrupole_coupling_size_MHz": 0.692, "highest_NQR_line_MHz": 0.144}, "Cs3": {"Vzz_1e21_V_per_m2": -5.79, "asymmetry": 0.76, "isotope": "133Cs", "quadrupole_coupling_size_MHz": 0.481, "highest_NQR_line_MHz": 0.097}, "Cs4": {"Vzz_1e21_V_per_m2": 9.01, "asymmetry": 0.38, "isotope": "133Cs", "quadrupole_coupling_size_MHz": 0.747, "highest_NQR_line_MHz": 0.158}, "Re1": {"Vzz_1e21_V_per_m2": -33.3, "asymmetry": 0.05, "Vzz_axis": "towards a neighbouring C", "isotope": "187Re", "quadrupole_coupling_size_MHz": 1564, "highest_NQR_line_MHz": 469}, "Re2": {"Vzz_1e21_V_per_m2": -31.5, "asymmetry": 0.06, "Vzz_axis": "towards a neighbouring C", "isotope": "187Re", "quadrupole_coupling_size_MHz": 1477, "highest_NQR_line_MHz": 443}, "Re3": {"Vzz_1e21_V_per_m2": -31.8, "asymmetry": 0.09, "Vzz_axis": "towards a neighbouring C", "isotope": "187Re", "quadrupole_coupling_size_MHz": 1492, "highest_NQR_line_MHz": 447}, "Re4": {"Vzz_1e21_V_per_m2": -32.6, "asymmetry": 0.13, "Vzz_axis": "towards a neighbouring C", "isotope": "187Re", "quadrupole_coupling_size_MHz": 1531, "highest_NQR_line_MHz": 458}, "Re5": {"Vzz_1e21_V_per_m2": -19.3, "asymmetry": 0.12, "Vzz_axis": "towards a neighbouring S", "isotope": "187Re", "quadrupole_coupling_size_MHz": 904, "highest_NQR_line_MHz": 270}, "Re6": {"Vzz_1e21_V_per_m2": -19.0, "asymmetry": 0.07, "Vzz_axis": "towards a neighbouring S", "isotope": "187Re", "quadrupole_coupling_size_MHz": 893, "highest_NQR_line_MHz": 268}, "C1": {"Vzz_1e21_V_per_m2": -6.97, "asymmetry": 0.01}, "C2": {"Vzz_1e21_V_per_m2": -6.86, "asymmetry": 0.01}, "C3": {"Vzz_1e21_V_per_m2": -6.98, "asymmetry": 0.01}, "C4": {"Vzz_1e21_V_per_m2": -6.8, "asymmetry": 0.01}, "N1": {"Vzz_1e21_V_per_m2": -8.36, "asymmetry": 0.01, "isotope": "14N", "quadrupole_coupling_size_MHz": 4.13, "highest_NQR_line_MHz": 3.11}, "N2": {"Vzz_1e21_V_per_m2": -8.34, "asymmetry": 0.01, "isotope": "14N", "quadrupole_coupling_size_MHz": 4.12, "highest_NQR_line_MHz": 3.1}, "N3": {"Vzz_1e21_V_per_m2": -8.22, "asymmetry": 0.02, "isotope": "14N", "quadrupole_coupling_size_MHz": 4.06, "highest_NQR_line_MHz": 3.06}, "N4": {"Vzz_1e21_V_per_m2": -8.56, "asymmetry": 0.03, "isotope": "14N", "quadrupole_coupling_size_MHz": 4.23, "highest_NQR_line_MHz": 3.2}, "S1": {"Vzz_1e21_V_per_m2": -1.92, "asymmetry": 0.48, "isotope": "33S", "quadrupole_coupling_size_MHz": 3.21, "highest_NQR_line_MHz": 1.67}, "S2": {"Vzz_1e21_V_per_m2": -1.84, "asymmetry": 0.72, "isotope": "33S", "quadrupole_coupling_size_MHz": 3.09, "highest_NQR_line_MHz": 1.67}, "S3": {"Vzz_1e21_V_per_m2": -1.93, "asymmetry": 0.38, "isotope": "33S", "quadrupole_coupling_size_MHz": 3.24, "highest_NQR_line_MHz": 1.66}, "S4": {"Vzz_1e21_V_per_m2": -1.91, "asymmetry": 0.84, "isotope": "33S", "quadrupole_coupling_size_MHz": 3.21, "highest_NQR_line_MHz": 1.78}, "S5": {"Vzz_1e21_V_per_m2": -1.39, "asymmetry": 0.9, "isotope": "33S", "quadrupole_coupling_size_MHz": 2.33, "highest_NQR_line_MHz": 1.31}, "S6": {"Vzz_1e21_V_per_m2": -1.38, "asymmetry": 0.96, "isotope": "33S", "quadrupole_coupling_size_MHz": 2.31, "highest_NQR_line_MHz": 1.32}, "S7": {"Vzz_1e21_V_per_m2": -1.22, "asymmetry": 0.17, "isotope": "33S", "quadrupole_coupling_size_MHz": 2.05, "highest_NQR_line_MHz": 1.03}, "S8": {"Vzz_1e21_V_per_m2": -1.29, "asymmetry": 0.24, "isotope": "33S", "quadrupole_coupling_size_MHz": 2.16, "highest_NQR_line_MHz": 1.09}, "S9": {"Vzz_1e21_V_per_m2": 10.7, "asymmetry": 0.67, "isotope": "33S", "quadrupole_coupling_size_MHz": 18.0, "highest_NQR_line_MHz": 9.65}}}, "ground_state": {"method": "r²SCAN+rVV10", "program": "dft", "energy_above_hull_meV_per_atom": 0, "magnetic_order": "none"}, "notes_on_the_results": {"notes": ["By Löwdin's projections, Re1's d orbitals hold 5.82 electrons, and dxy + dx²−y² − (dxz + dyz)/2 − dz² is −0.03, with z along the axis of Vzz; Re3's d orbitals hold 5.81 electrons, and dxy + dx²−y² − (dxz + dyz)/2 − dz² is −0.02, with z along the axis of Vzz; Re4's d orbitals hold 5.82 electrons, and dxy + dx²−y² − (dxz + dyz)/2 − dz² is −0.02, with z along the axis of Vzz. These counts move charge from anions to cations, so they compare only between sites with like neighbours, and to about 0.03 electron. A positive imbalance makes Vzz more positive, but uneven p orbitals, which aren't counted, often outweigh it.", "Where the asymmetry is near 1, Vzz's sign and axis say little."]}, "run_times": {"this_property": ["r²SCAN+rVV10 single point with electric field gradients (54 atoms, 45 k-points, 800 eV cutoff): 8.2 min on 16 vCPUs (AMD EPYC).", "r²SCAN+rVV10 single point (54 atoms, 45 k-points): 2.6 min on 16 vCPUs (AMD EPYC).", "Together these used 2.9 vCPU-hours."]}}